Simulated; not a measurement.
{"formula": "ZrGeO4", "space_group": "I4_1/a", "property": "the elastic constants, and the bulk, shear and Young's moduli", "method": {"name": "small strains, starting from the crystal as relaxed in optB86b-vdW", "program": "VASP 6.6.1", "run_in": "optB86b-vdW", "as_run": ["VASP strained the relaxed crystal, in optB86b-vdW."], "in_general": "The cell is strained slightly along each independent direction, its atoms are relaxed, and the elastic constants are read from the stresses, in the ground state's own method and magnetic order. The moduli are Hill's means for a dense polycrystal at 0 K. They say how a perfect crystal gives at first, and nothing of when it yields or breaks. Our DFT code, VASP or ABINIT gives the forces and stresses, and our own scripts fit the constants to them. Outside our DFT code they also relax the atoms, and they correct VASP's stress for its cutoff."}, "notes": ["VASP strained the relaxed crystal, in optB86b-vdW."], "structure": {"origin_choice": 2, "cell": {"a": 4.889, "c": 10.604}, "sites": [["Zr", "4a", 0, 0.25, 0.125], ["Ge", "4b", 0, 0.25, 0.625], ["O", "16f", 0.1736, 0.0174, 0.2926]], "relaxed_in": "optB86b-vdW", "starting_structure": "a measured one from the Crystallography Open Database"}, "values": {"bulk_modulus_in_GPa": 217, "shear_modulus_in_GPa": 91, "Young's_modulus_in_GPa": 239}, "notes_on_the_results": {"notes": ["Elastic constants in GPa (atoms relaxed under strains of about 1%, x along a and y in the plane of a and b): C₁₁ = 396, C₁₂ = 170, C₁₃ = 133, C₃₃ = 311, C₄₄ = 74.3, C₆₆ = 95.1, C₁₆ = 24.5.", "A polycrystal, by Hill's mean: bulk modulus 217 GPa, shear modulus 90.7 GPa, Young's modulus 239 GPa, Poisson's ratio 0.32."]}, "run_times": {"this_calculation": ["The learned potential PET-OMat, finite-difference Hessian to precondition DFT's relaxation, 5 runs (12 atoms): 9 to 16 s each on 4 vCPUs (AMD EPYC), summing to 55 s.", "VASP, optB86b-vdW relaxation in a fixed cell for the elastic constants, 5 runs (12 atoms, 144 k-points): from 2.8 min (2 steps) to 7.3 min (3 steps) on 16 vCPUs, summing to 26 min.", "Together these used 7.1 vCPU-hours."]}}